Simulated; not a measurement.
{"formula": "LaTiB4", "space_group": "P6/mmm", "property": "electric field gradients and quadrupole couplings", "method": {"name": "r²SCAN", "program": "dft", "known_error": "In our tests on 74 crystals, 83 quadrupole couplings of various elements lay typically 10% from the measured ones, and within 25% four times in five, though small ones can be far off."}, "notes": ["The gradients are for atoms at rest. Vzz is the tensor's principal value of largest size. A coupling is the size of eQVzz/h, for the isotope's tabulated quadrupole moment Q (Stone, IAEA, INDC(NDS)-0833, 2021)."], "caution": "Some of these results are doubtful; see the notes after them.", "structure": {"cell": {"a": 3.121, "c": 7.751}, "sites": [["La", "1a", 0, 0, 0], ["Ti", "1b", 0, 0, 0.5], ["B", "4h", "1/3", "2/3", 0.2982]], "relaxed_in": "r²SCAN", "starting_structure": "a calculated one from the Open Quantum Materials Database"}, "values": {"sites": {"La": {"Vzz_1e21_V_per_m2": -29.7, "asymmetry": 0.0, "isotope": "139La", "quadrupole_coupling_size_MHz": 148, "highest_NQR_line_MHz": 31.7}, "Ti": {"Vzz_1e21_V_per_m2": 1.7, "asymmetry": 0.0, "isotope": "49Ti", "quadrupole_coupling_size_MHz": 10.2, "highest_NQR_line_MHz": 2.18}, "B": {"Vzz_1e21_V_per_m2": 0.52, "asymmetry": 0.0, "Vzz_axis": "along c", "isotope": "11B", "quadrupole_coupling_size_MHz": 0.508, "highest_NQR_line_MHz": 0.254}}}, "ground_state": {"method": "r²SCAN", "program": "dft", "energy_above_hull_meV_per_atom": 128, "magnetic_order": "none"}, "notes_on_the_results": {"notes": ["By Löwdin's projections, B's p orbital along the axis of Vzz holds 0.85 electrons, and the two across it 0.86 each on average. These counts move charge from anions to cations, so they compare only between sites with like neighbours, and to about 0.03 electron. In our tests an imbalance of under 0.2 electron followed the gradient poorly.", "At La and Ti, a coarser mesh of k-points may change the gradient by up to a quarter, or by 0.04 × 10²¹ V/m² where it is small."]}, "run_times": {"this_property": ["r²SCAN single point with electric field gradients, 2 runs (6 atoms): 10 s (3,200 k-points) and 18 s (7,436 k-points) on 4 vCPUs (Intel Xeon).", "r²SCAN single point (6 atoms, 1,792 k-points): 12 s on 4 vCPUs (Intel Xeon).", "Together these used 2.7 vCPU-minutes."]}}